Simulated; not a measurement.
{"formula": "Ba2GeF8", "space_group": "C2/m", "property": "dielectric response", "method": {"name": "r²SCAN perturbation theory, at 0 K", "program": "dft", "known_error": "In our tests against measurements, in r²SCAN, electronic permittivities of main-group and closed-shell compounds were typically 4% too high (65 crystals)."}, "notes": ["The indices and the reflectance, at normal incidence, hold well below the gap and above the vibrations, and the polarisability is by Clausius and Mossotti's relation. A single permittivity is a mean over directions, and the single index and the reflectance follow from the mean electronic permittivity. The principal indices are listed lowest first, and the birefringence is their spread.", "Tensors have x along a and y in the plane of a and b, and a Born tensor is that of the atom at its site's listed position, with a row for each direction of the field. An element's sites are numbered in the structure's order.", "The listed frequencies are harmonic, at Γ and transverse, with each degenerate set given once, and a negative one is imaginary. Stability away from Γ wasn't calculated.", "The remaining notes are on the crystal's structure and ground state.", "The gap of a halide in r²SCAN is typically 25 to 35% too narrow, by our tests."], "caution": "Some of these results are doubtful; see the notes after them.", "structure": {"cell": {"a": 6.27, "b": 15.02, "c": 4.662, "beta": 130.12}, "sites": [["Ba", "4g", 0, 0.339, 0], ["Ge", "2a", 0, 0, 0], ["F", "4h", 0, 0.2421, 0.5], ["F", "4i", 0.2245, 0, 0.8837], ["F", "8j", 0.2138, 0.0869, 0.3311]], "relaxed_in": "r²SCAN", "starting_structure": "a calculated one from the Alexandria database"}, "values": {"static_permittivity": null, "electronic_permittivity": 2.29, "ionic_permittivity": null, "refractive_index": 1.51, "principal_refractive_indices": [1.501, 1.506, 1.529], "birefringence": 0.029, "reflectance_below_the_gap": 0.042, "electronic_polarisability_Å3_per_formula_unit": 12.0, "static_permittivity_tensor": null, "electronic_permittivity_tensor": [[2.25, 0, 0.01], [0, 2.27, 0], [0.01, 0, 2.34]], "born_charges_e": [{"site": "Ba", "mean": 2.66, "tensor": [[2.43, 0, 0.02], [0, 2.59, 0], [-0.02, 0, 2.94]]}, {"site": "Ge", "mean": 3.69, "tensor": [[3.75, 0, -0.01], [0, 3.64, 0], [0.16, 0, 3.69]]}, {"site": "F1", "mean": -1.29, "tensor": [[-1.27, 0, -0.07], [0, -1.16, 0], [-0.06, 0, -1.46]]}, {"site": "F2", "mean": -1.06, "tensor": [[-1.42, 0, 0.09], [0, -1.02, 0], [0.11, 0, -0.74]]}, {"site": "F3", "mean": -1.07, "tensor": [[-0.81, -0.11, -0.02], [-0.1, -1.11, -0.42], [-0.06, -0.45, -1.3]]}], "infrared_active_frequencies_cm-1": [55, 106, 121, 158, 183, 198, 219, 236, 261, 296, 331, 382, 572, 604, 645], "permittivity_that_each_adds": null, "other_optical_frequencies_cm-1": [-33, 69, 99, 100, 134, 138, 173, 200, 235, 321, 322, 335, 495, 495, 643], "highest_polar_longitudinal_frequency_cm-1": 684}, "ground_state": {"method": "r²SCAN", "program": "dft", "energy_above_hull_meV_per_atom": 19, "magnetic_order": "none"}, "notes_on_the_results": {"notes": ["The static permittivity is too unsure to count as a result. A vibration at Γ is imaginary, at 33i cm⁻¹, so in r²SCAN the crystal would distort, unless zero-point motion or heat holds it. The ions' response holds only at a minimum. Moving the atoms along the vibration at 33i cm⁻¹ would lower the space group to P-1. As calculated, the static permittivity would be 8.31 along b, and from 7.83 to 15.1 in the plane of a and c, with a mean of 10.4.", "The lowest optical vibration's kinetic energy is 92% F, and the highest one's 74% F and 26% Ge.", "By site, the lowest vibration's kinetic energy is 86% F3.", "The structure's symmetry forbids piezoelectricity."]}, "run_times": {"this_property": ["r²SCAN DFPT Γ-point phonons, permittivity and Born charges with their ground state (11 atoms, 60 k-points, further k-points of its own for the field's response): 14 s on 16 vCPUs (Intel Xeon)."]}}